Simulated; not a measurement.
{"formula": "Y2Nb4Ga3C3", "space_group": "C2/c", "property": "plasma frequency and Fermi velocity", "method": {"name": "r²SCAN", "program": "The DFT code and BoltzTraP2 26.3.1", "known_error": "In our tests on 28 metals, its plasma frequencies missed the measured ones by 13% in the median and were mostly too high, most of all in the magnets Fe and FeSn, at 1.7 and 2.6 times the measured."}, "notes": ["BoltzTraP2 interpolated the bands from 1116 irreducible k-points. The sums over the Fermi surface are at 300 K, without spin–orbit coupling. The plasma frequency is Drude's, unscreened. All electrons are taken to have one mean free path λ, which isn't calculated. Correlations that make electrons heavier are left out.", "These are the figures of the magnetic order that is given, and can change much with that order."], "caution": "The crystal's structure or ground state is in some doubt; see the notes after the results.", "values": {"plasma_frequency_eV": 2.1, "rms_fermi_velocity_1e5_m_per_s": 2.51, "resistivity_times_mean_free_path_1e-16_ohm_m2": 31.4, "lowest_plasma_frequency_eV": 1.87, "highest_plasma_frequency_eV": 2.42, "resistivity_times_mean_free_path_along_best_axis_1e-16_ohm_m2": 24.6, "resistivity_times_mean_free_path_along_worst_axis_1e-16_ohm_m2": 37.7, "spin_polarisation_of_current_percent": 8}, "structure": {"cell": {"a": 9.767, "b": 5.623, "c": 14.291, "beta": 103.64}, "sites": [["Y", "8f", 0.04, 0.0801, 0.8849], ["Nb", "8f", 0.1115, 0.4047, 0.0806], ["Nb", "8f", 0.2283, 0.4222, 0.4195], ["Ga", "4e", 0, 0.4329, 0.25], ["Ga", "8f", 0.243, 0.156, 0.2524], ["C", "4c", 0.25, 0.25, 0], ["C", "8f", 0.0868, 0.2605, 0.4999]], "relaxed_in": "r²SCAN", "starting_structure": "a calculated one from the Open Quantum Materials Database"}, "ground_state": {"method": "r²SCAN", "program": "dft", "energy_above_hull_meV_per_atom": 34, "magnetic_order": "ferromagnetic", "kind_of_order_is_decided_in_this_method": false}, "notes_on_the_results": {"notes": ["The plasma frequency is 2.42 eV at 8° from a, 1.95 along b and 1.87 at 8° from the normal to the ab plane, with a root mean square of 2.10.", "The resistivity times λ is 24.6 × 10⁻¹⁶ Ω m² at 13° from a, 35.0 along b and 37.7 at 13° from the normal to the ab plane, with a harmonic mean of 31.4.", "The mean plasma frequency is 1.54 eV for the majority spin and 1.42 eV for the minority spin, which add in squares. In these sums the two spins have 0.25 and 0.18 states per eV and atom, with root-mean-square velocities of 2.42 and 2.64 × 10⁵ m/s. With one relaxation time, the current's spin polarisation is 8%, in favour of the majority spin.", "The remaining notes are on the crystal's structure and ground state.", "The magnetic order is undecided, since the lowest states are too close to rank with confidence. DFT often gives a metal weak moments that the real one lacks, so this one's may not be real."]}, "run_times": {"this_property": ["r²SCAN single point with band energies, 9 runs (24 atoms, 243 k-points, spin-polarised): from 58 s (bands at 61 k-points) to 3.9 min (bands at 320 k-points) on 16 vCPUs, summing to 21 min.", "BoltzTraP2, band interpolation and Boltzmann transport, 4 runs (24 atoms, 19 bands): from 6 s (61 irreducible k-points) to 13 s (1,116 irreducible k-points) on 4 vCPUs (AMD EPYC), summing to 32 s.", "Together these used 5.7 vCPU-hours."]}}